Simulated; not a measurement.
{"formula": "C6H14N4", "space_group": "C2/c", "property": "relaxed structure and formation energy", "method": {"name": "r²SCAN+rVV10", "program": "dft", "known_error": "On molecular and organic crystals with hydrogen in our tests, none with a Hubbard U, it put 14 formation energies 0.1 eV per atom below their measured enthalpies, and made volumes 5% too small, on average. Its competing phases and elements may have used any of our builds. Put on one zero, their energies agreed within 0.13 meV per atom in nine of ten, but about one magnetic run in fifty ended in another state."}, "notes": ["The hull is built from a list of measured and predicted phases of these elements, in the same method. Most of those were relaxed by a learned potential and then loosely by DFT, which in a few left the potential's cell as it was.", "The formation energy leaves out zero-point energy, which matters with so much hydrogen.", "The cohesive energy is relative to free atoms, and not to free molecules.", "An organic compound can lie far above the hull and still keep, since its bonds change only over high barriers.", "The groups are judged by their atoms' distances, and leave out bonds to metals.", "A label such as C1 counts that element's sites, in the structure's order.", "The formation energy is relative to graphite, H₂ molecules and N₂ molecules.", "Our list of phases has no other structure of this formula, so none was compared.", "In a crystal of molecules, the gap in r²SCAN+rVV10 was typically 35 to 45% narrower than by G₀W₀ in our tests."], "structure": {"cell": {"a": 10.666, "b": 10.225, "c": 8.696, "beta": 124.83}, "sites": [["C", "8f", 0.1052, 0.1167, 0.4773], ["C", "8f", 0.1585, 0.4621, 0.2281], ["C", "8f", 0.1787, 0.1966, 0.7812], ["H", "8f", -0.004, 0.1615, 0.4309], ["H", "8f", 0.0846, 0.0176, 0.421], ["H", "8f", 0.059, 0.3974, 0.1667], ["H", "8f", 0.0726, 0.2526, 0.7017], ["H", "8f", 0.1573, 0.1731, 0.4198], ["H", "8f", 0.1453, 0.4809, 0.6134], ["H", "8f", 0.1615, 0.4724, 0.829], ["N", "8f", 0.2013, 0.1121, 0.6796], ["N", "8f", 0.2243, 0.293, 0.039]], "relaxed_in": "r²SCAN+rVV10", "before_relaxation": {"source": "a measured one from the Crystallography Open Database", "space_group": "C2/c", "cell": {"a": 10.674, "b": 10.923, "c": 8.796, "beta": 125.04}, "sites": [["C", "8f", 0.1001, 0.1276, 0.4807], ["C", "8f", 0.1753, 0.462, 0.2307], ["C", "8f", 0.1788, 0.2005, 0.7845], ["H", "8f", 0.01, 0.1779, 0.4399], ["H", "8f", 0.0673, 0.0458, 0.4258], ["H", "8f", 0.0829, 0.4136, 0.1855], ["H", "8f", 0.0964, 0.2572, 0.7239], ["H", "8f", 0.1598, 0.1658, 0.4407], ["H", "8f", 0.1658, 0.4962, 0.626], ["H", "8f", 0.1879, 0.4771, 0.8204], ["N", "8f", 0.1935, 0.1177, 0.6807], ["N", "8f", 0.2272, 0.2952, 0.0378]]}}, "values": {"formation_energy_eV_per_atom": -0.069, "energy_above_hull_meV_per_atom": 200, "cohesive_energy_eV_per_atom": 4.16, "band_gap_eV": 3.32, "gap_is_direct": false, "least_direct_gap_eV": 3.38, "density_g_per_cm3": 1.21, "volume_Å3_per_atom": 8.11, "magnetic_order": "none", "covalent_groups_of_non_metals_per_formula_unit": {"C6H14N4": 1}, "dimensions_of_bonding": 0, "is_polar": false, "nearest_neighbours_Å": {"C–H": 1.09, "C–N": 1.3}, "neighbours": {"C1 and C2": "3 H at 1.09 to 1.10 Å and 1 N at 1.44 Å", "C3": "1 H at 1.09 Å and 2 N at 1.30 and 1.35 Å (N–C–N 122°)", "H1, H2, H3, H4, H5, H6 and H7": "1 C at 1.09 to 1.10 Å", "N1": "3 C (1 at 1.35 and 2 at 1.44 Å)", "N2": "1 C at 1.30 Å and 1 N at 1.40 Å (C–N–N 112°)"}, "lowest_mixture_of_other_formulas": [{"formula": "NH3", "space_group": "P2_13", "share_of_atoms": 0.667, "formation_energy_eV_per_atom": -0.365, "structure_is_from": "the Materials Project"}, {"formula": "C", "share_of_atoms": 0.229}, {"formula": "CH4", "space_group": "I-43m", "share_of_atoms": 0.104, "formation_energy_eV_per_atom": -0.258, "structure_is_from": "the Materials Project"}], "energy_above_that_mixture_meV_per_atom": 200}, "measured": ["Measured at 120 K: a = 10.674 Å, b = 10.923 Å, c = 8.796 Å and β = 125.04° (Railliet et al., CrystEngComm, 2012; COD 7208071). The relaxed volume is 7.3% smaller. In the measured cell, the relaxed fractional coordinates put every atom but H within 0.17 Å of its measured place, and every H within 0.38 Å. A measured place of H is often rough, above all where it was found with X-rays, which hardly see H and put it too near the atom that it is bonded to.", "Measured: volume 8.75 Å³/atom (120 K, diffraction)."], "notes_on_the_results": {"notes": ["DFT reaches this structure both by itself and after a learned potential has taken the relaxation's first steps. No distortion of lower symmetry was looked for, except any that an order of spins or orbitals brings, so the crystal may be unstable against one.", "Its volume ends 7% smaller and its cell's b ends 6% shorter than in the measured structure from which it began. The calculation leaves out thermal and zero-point expansion.", "The strongest bonds, judged by their lengths, form separate C₆H₁₄N₄ groups, and the shortest contact between those is H–H at 2.14 Å. Between atoms other than H it is C–C at 3.25 Å.", "The relaxed crystal is itself among the listed phases, and the Materials Project or the COD lists a sample in its space group.", "No moments survive from a start with parallel spins.", "The band gap is indirect, from Γ to the zone-boundary point k = (0.5, 0.5, −0.5). The least direct gap lies at the zone-boundary point k = (0.5, 0.5, −0.5). Here k is in the reciprocal axes of the conventional cell."]}, "run_times": {"relaxation_and_ground_state": ["The learned potential PET-MAD, first guess at the structure, which DFT may not use (48 atoms): 32 s on 4 vCPUs (AMD EPYC).", "r²SCAN+rVV10 single point, 2 runs (48 atoms, spin-polarised): 9 s (24 k-points) and 9 s (3×3×3 k-mesh) on 16 vCPUs (AMD EPYC).", "r²SCAN+rVV10 relaxation, 3 runs (48 atoms): from 8 s (100 k-points, 2 steps) to 23 s (24 k-points, 16 steps) on 16 vCPUs (AMD EPYC), summing to 41 s.", "r²SCAN+rVV10 relaxation (48 atoms, 3×3×3 k-mesh, 2 steps): 24 s on 4 vCPUs (AMD EPYC 7R43).", "r²SCAN+rVV10 relaxation (48 atoms, 16 k-points, 11 steps): 5 s on one H100 GPU.", "r²SCAN+rVV10 single point with band energies (48 atoms, 3×3×3 k-mesh, bands at 45 k-points): 28 s on 4 vCPUs (Intel Xeon 6975P-C).", "r²SCAN+rVV10 single point with band energies (48 atoms, 3×3×3 k-mesh, bands at 34 k-points): 7 s on 16 vCPUs (AMD EPYC).", "Together these used 23 vCPU-minutes and 5 s of an H100."]}}